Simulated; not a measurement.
{"material": "amorphous Al₅₁Si₃₆B₁₃ oxide", "family": "silicate glasses and oxynitrides", "design": {"base": "Al", "second": "Si", "second_percent": 36, "third": "B", "third_percent": 13, "fourth": null, "fourth_percent": 0, "nitrogen": 0}, "nominal_atomic_percent": {"Al": 19.03, "B": 4.85, "O": 62.69, "Si": 13.43}, "method": "The learned potential PET-MAD-S 1.6 cooled 6 melts of about 100 atoms (starting temperature 4300 to 4500 K) at 120 K/ps, with its pressure corrected to DFT's, to 45% of their starting temperature, and then to 300 K in a few ps. r²SCAN+rVV10 then relaxed each glass's atoms and volume at 0 K. Springs kept the hot anions from pairing. So fast a quench leaves more disorder than a real glass has, and the composition may really crystallise or unmix. VASP then calculated the cells in r²SCAN+rVV10 at one k-point, without spin. A cell counts as relaxed if no force is over 0.15 eV/Å. A learned potential proposes how the ions follow a strain or a field, and directions in which it slides are pinned. That can leave one cell's modulus a fifth too high. The moduli are Voigt's averages, an upper bound. Neighbours are counted within 1.32 times the cation's usual distance to its three nearest anions, and their means are over the cations. The mean bond length averages each kind of bond's median. The formation energy is from the elements' crystals and molecules, whose runs had their own cutoff and k-meshes, with no correction. The electrons' responses are plain r²SCAN's. The spectrum is of independent electrons on a finer mesh, with the empty bands raised by HSE06's shift. Tauc's line is fitted where α is 30,000 to 200,000 per cm, and no gap is given where it ends well below the cells' lowest transitions. The index is at 633 nm, from ε∞ in a finite field, with that spectrum's dispersion.", "check_against_measurements": {"summary": "Against measurements on dense films and bulk glasses of oxides and oxynitrides, this method's mean error, and its root-mean-square error in a change, were: density 1% low and 5% (45 cases); Young's modulus 18% low and 21% (29 cases); index 1% high and 3% (34 cases); dielectric constant κ 3% low and 37% (76 cases); Tauc gap 13% low and 23% (31 cases, and 1 with no value). Over amorphous materials of all sorts, they were 1% high and 2% for 50 bond lengths, and 1% high and 13% for 53 coordination numbers. No formation energy or thermal conductivity was compared.", "properties": {"density": {"bar": "met", "least_change_taken_as_resolved": "12%"}, "Young's modulus": {"bar": "missed, with an error in a change of 21% (23% among films), against a bar of 11% and 64% for predicting no change", "least_change_taken_as_resolved": "26%"}, "refractive index": {"bar": "missed, with an error in a change of 4.1% among films, against a bar of 3.5% and 19% for predicting no change", "least_change_taken_as_resolved": "7%"}, "dielectric constant κ": {"bar": "missed, with an error in a change of 37% (45% among films), against a bar of 15% and 90% for predicting no change", "least_change_taken_as_resolved": "57%"}, "Tauc gap": {"bar": "missed, with an error in a change of 23%, against a bar of 9% and 39% for predicting no change", "least_change_taken_as_resolved": "26%"}, "mean bond length": {"bar": "missed, with an error in a change of 2.7% among films, against a bar of 2% and 22% for predicting no change", "least_change_taken_as_resolved": "4%"}, "mean coordination number": {"bar": "missed, with an error in a change of 13% (15% among films), against a bar of 10% and 69% for predicting no change", "least_change_taken_as_resolved": "17%"}}}, "density_g_per_cm3": {"mean": 2.62, "standard_error": 0.052, "cells": 6}, "youngs_modulus_gpa": {"mean": 90.412, "standard_error": 6.748, "cells": 6}, "refractive_index": {"mean": 1.559, "standard_error": 0.011, "cells": 4}, "static_dielectric_constant": {"mean": 5.57, "standard_error": 0.2, "cells": 4}, "tauc_gap_ev": {"mean": 6.247, "standard_error": 0.074, "cells": 4}, "mean_coordination": {"mean": 4.067, "standard_error": 0.047, "cells": 6}, "mean_bond_length_angstrom": {"mean": 1.697, "standard_error": 0.005, "cells": 6}, "formation_energy_ev_per_atom": {"mean": -2.991, "standard_error": 0.005, "cells": 6}, "reuss_lower_bound_on_youngs_modulus_gpa": 71.616, "neighbours": {"Al": {"O": {"number": 4.348, "median_distance_angstrom": 1.804}}, "B": {"O": {"number": 3.034, "median_distance_angstrom": 1.368}}, "O": {"Al": {"number": 1.323, "median_distance_angstrom": 1.804}, "B": {"number": 0.233, "median_distance_angstrom": 1.368}, "Si": {"number": 0.865, "median_distance_angstrom": 1.621}}, "Si": {"O": {"number": 4.037, "median_distance_angstrom": 1.621}}}, "spectrum": {"note": "Near and below the gap it includes the defect states that so fast a quench leaves.", "photon_energy_ev": [5.2, 5.7, 6.2, 6.7, 7.2, 7.7, 8.2, 8.7, 9.2], "epsilon_2": [0.0, 0.0, 0.015, 0.059, 0.144, 0.269, 0.44, 0.63, 0.857]}, "notes_on_the_results": {"remarks": ["HSE06's highest filled and lowest empty levels at Γ, which may be a defect's, lie 5.47, 5.83, 5.79, 5.82 eV apart in the cells. It puts the six levels on each side of the gap 1.17 eV further apart, on average, than r²SCAN does.", "Tauc's line is fitted to the cells' mean r²SCAN spectrum of independent electrons, raised by that much, where α is 30,000 to 200,000 cm⁻¹. α first reaches 10,000 cm⁻¹ at 6.65 eV and 100,000 cm⁻¹ at 8.20 eV.", "The cells' own indices are 1.571, 1.583, 1.549, 1.533, and those cells' mean density is 2.561 g/cm³."]}, "run_times": ["melt and quench on the learned potential PET-MAD-S 1.6 (with VASP's single points, to correct its pressure), 6 runs (99 to 102 atoms): 13,085 to 13,362 s each on 4 vCPUs (AMD EPYC).", "r²SCAN+rVV10 relaxation in VASP, 6 runs (99 to 102 atoms): 189 to 662 s each on 16 vCPUs (AMD EPYC, Intel Xeon).", "r²SCAN response to a field in VASP, 4 runs (99 to 102 atoms): 517 to 1,434 s each on 16 vCPUs (AMD EPYC, Intel Xeon).", "r²SCAN+rVV10 force constants in VASP, 4 runs (99 to 102 atoms): 348 to 772 s each on 16 vCPUs (AMD EPYC, Intel Xeon).", "r²SCAN+rVV10 elastic constants in VASP, 6 runs (99 to 102 atoms): 638 to 885 s each on 16 vCPUs (AMD EPYC, Intel Xeon).", "HSE06 levels in VASP, 4 runs (99 to 102 atoms): 120 to 192 s each on 16 vCPUs (AMD EPYC).", "r²SCAN optical spectrum in VASP, 4 runs (99 to 102 atoms): 402 to 1,094 s each on 16 vCPUs (AMD EPYC, Intel Xeon).", "r²SCAN response to a field in VASP (again, by damped steps, as the Born charges had missed their sum rule), 2 runs (99 to 102 atoms): 1,635 to 2,308 s each on 16 vCPUs (AMD EPYC)."]}